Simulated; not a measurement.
{"material": "Two layers of Bi₂Te₃, antiparallel", "series": ["One layer on Bi₂Te₃, antiparallel, on a common lattice: the upper layer changes", "Bi₂Te₃ on one layer, antiparallel, on a common lattice: the lower layer changes", "Bilayers of one compound, of Bi₂Se₃'s type, in which one layer is the mirror image of the other: the compound changes"], "method": "Plane-wave PAW DFT in VASP, with static nuclei and a dipole correction, for a free-standing stack. It's relaxed in r²SCAN+rVV10 at 380 eV and 9×9 k-points, and again in each of rev-vdW-DF2, optB86b-vdW and LDA, on that method's own lattice. The lattice is the lone layer's. HSE06-D3(BJ) gives single points on the r²SCAN+rVV10 structures, at 350 eV and 6×6 k-points. Levels are generalised Kohn–Sham ones, on the mesh and the lines of symmetry, or for HSE06 on its mesh and at the main method's edges and valleys. Spin–orbit coupling is left out unless it's named, and starts with spin were tried in r²SCAN+rVV10. Each layer's type of structure is assumed, and it may never have been made in that form. The whole upper layer is shifted along the cell's long diagonal, and at each shift only its mean place in the plane is held. Each stacking keeps its symmetry, which in the hollows is threefold. Barriers and stresses are read from a Fourier series through those energies and slopes. Real bilayers switch by moving their walls, so the barrier gives no coercive field. The FFT grids are set by hand, so that compared runs share them, and VASP warns wherever one is under its accurate size.", "definitions": "In the eclipsed stacking the facing anions lie over each other, and the hollow ones are a third and two thirds of the cell's long diagonal from it. A stacking's letters are its planes' sites from the bottom, with capitals for the anions and a space between layers. Two layers are parallel if the sites run the same way from the first plane of each to its second. The binding energy is against the layers alone on the same lattice, per area of one interface, and a spacing is between the facing planes of atoms. The potential's step is the electrostatic potential in the vacuum above less that below, and so is positive where the dipole points up. An electron's vacuum level is that much higher below than above. The polarisation is the dipole per area, which is ε₀ times the step. The moved electrons are those that cross the middle of a gap as the layers are put together.", "known_errors": ["Against measurements, r²SCAN+rVV10's mean absolute error, as a share of their mean, is 16% for the steps of BN's and four dichalcogenides' parallel stacks of 2 to 6 layers (chiefly Wang et al., arXiv:2108.07659, and Cao et al., arXiv:2407.20303; 14 values, mostly too low; 18% in changes between like cases, with 13 of 16 the right way; mark met); 2.8% for a BN bilayer's steps up to 1.7 GPa (arXiv:2609.30491; 5 values, mostly too high; 13% in changes between like cases, with 10 of 10 the right way; mark met); 6% for the splittings at K between the layers of WSe₂ (2 values; 36% in changes between like cases, with 1 of 1 the right way; mark met); 7% for bilayers' shear modes (10 values, mostly too low; 29% in changes between like cases, with 4 of 4 the right way; mark met); 6% for their breathing modes (7 values, mostly too low; 48% in changes between like cases, with 5 of 5 the right way; mark met); 51% for a shear wall's width in WS₂ (Weston et al., arXiv:1911.12664, who don't define it; 1 value, too high; mark missed); 0.3% for hexagonal layers' lattice constants, against their bulk crystals' (11 values, mostly too high; 2.2% in changes between like cases, with 53 of 53 the right way; mark met); 1.6% for the distances between layers' middles, against their bulk crystals' (13 values, mostly too high; 3.4% in changes between like cases, with 67 of 67 the right way; mark met). The marks are our own, and were set beforehand.", "Barriers and binding energies weren't checked against measurements. In an early sample of these bilayers, the bridge's energy differs from the RPA's by 6% (40 cases, and 30% at worst) in r²SCAN+rVV10, and by 77% (40 cases, mostly above, and 124% at worst) in HSE06-D3(BJ). Neither the RPA nor HSE06-D3(BJ) has its own spacings, on which that energy depends steeply.", "The LDA has no long-range dispersion. Its binding energies in an early sample of bilayers differ from r²SCAN+rVV10's by 34% (144 cases, mostly below, and 50% at worst).", "In an early sample, Quantum ESPRESSO differs from VASP by 7% (47 cases, mostly below, and at worst −9.9 against +1.9 mV) in the step, and 11% (56 cases, mostly below, and 18% at worst) in the bridge's energy. Each such percentage is the sum of the differences' sizes over the sum of the values'. A later case can differ by more than the sample's worst.", "A Janus layer's own step differs between the codes through Quantum ESPRESSO's potentials, which were made for PBE. In one MoSSe layer its step is 11% under VASP's with PseudoDojo's and 5% over with SG15's, while harder potentials move VASP's by under 2%.", "Band edges and gaps weren't checked against measurements. These methods' gaps, HSE06's included, are usually under a free layer's quasiparticle gap.", "That coupling would move an edge on those atoms by tenths of an eV, and usually narrow the gap."], "layers_from_the_bottom": [{"layer": "Bi₂Te₃", "structure": "of Bi₂Se₃'s type", "r²SCAN+rVV10": {"own_lattice_constant_A": 4.37, "strain_percent": 0.0, "size_of_its_own_step_V": 0.0}}], "symmetry": "The two hollow stackings are each other's mirror images, with the same energy and opposite dipoles. So only the first is listed, and the bridge and the eclipsed stacking have no vertical dipole.", "lattice_constant_A": {"r²SCAN+rVV10": 4.37, "rev-vdW-DF2": 4.378, "optB86b-vdW": 4.367, "LDA": 4.31}, "binding_energy_in_the_lower_hollow_meV_per_A2": {"r²SCAN+rVV10": 18.51, "LDA": 17.48}, "stackings": {"first hollow": {"sites": "AbCaB CbAcB", "spacing_A": {"r²SCAN+rVV10": 3.094, "rev-vdW-DF2": 2.905, "optB86b-vdW": 2.902, "LDA": 2.727}, "potential's_step_mV": {"r²SCAN+rVV10": 46.4, "rev-vdW-DF2": 59.5, "optB86b-vdW": 59.3, "LDA": 70.5, "HSE06-D3(BJ)": 45.2}, "upward_force_left_on_the_upper_layer_eV_per_A_per_cell": {"HSE06-D3(BJ)": -0.189}, "electrons_moved_up_1e12_per_cm2": {"r²SCAN+rVV10": [-1.54]}, "rise_of_the_mean_potential_at_the_atoms_between_the_layers_mV": {"r²SCAN+rVV10": 45.4, "rev-vdW-DF2": 56.0, "optB86b-vdW": 56.1, "LDA": 65.8, "HSE06": 44.0}, "shear_mode_of_rigid_layers_per_cm": {"r²SCAN+rVV10": 10.4, "optB86b-vdW": 11.7, "LDA": 13.4}, "breathing_mode_of_rigid_layers_per_cm": {"r²SCAN+rVV10": 17.1, "rev-vdW-DF2": 18.6, "optB86b-vdW": 18.7, "LDA": 22.0}, "gap_eV": {"r²SCAN+rVV10": 0.961, "rev-vdW-DF2": 0.638, "optB86b-vdW": 0.665, "LDA": 0.556, "HSE06": 1.126}, "valence_and_conduction_edges_against_the_vacuum_above_eV": {"r²SCAN+rVV10": [-5.299, -4.338], "rev-vdW-DF2": [-5.219, -4.581], "optB86b-vdW": [-5.169, -4.504], "LDA": [-5.125, -4.57], "HSE06": [-5.422, -4.296]}, "their_places": {"r²SCAN+rVV10": ["0.04 of the way from Γ to K, with 49% and 51% on the layers from the bottom", "Γ, with 42% and 58% on the layers from the bottom"], "HSE06": ["0.04 of the way from Γ to K, with 49% and 51% on the layers from the bottom", "Γ, with 42% and 57% on the layers from the bottom"]}}, "bridge": {"sites": "midway between the hollows", "energy_over_the_first_hollow_meV_per_cell": {"r²SCAN+rVV10": 29.53, "LDA": 43.9, "HSE06-D3(BJ)": 53.61}, "spacing_A": {"r²SCAN+rVV10": 3.265, "LDA": 2.907}, "upward_force_left_on_the_upper_layer_eV_per_A_per_cell": {"HSE06-D3(BJ)": -0.174}}, "eclipsed": {"sites": "AbCaB BaCbA", "energy_over_the_first_hollow_meV_per_cell": {"r²SCAN+rVV10": 132.11, "LDA": 171.0, "HSE06-D3(BJ)": 238.86}, "spacing_A": {"r²SCAN+rVV10": 4.031, "rev-vdW-DF2": 3.885, "optB86b-vdW": 3.882, "LDA": 3.755}, "upward_force_left_on_the_upper_layer_eV_per_A_per_cell": {"HSE06-D3(BJ)": -0.115}}}, "sliding_between_the_hollows": {"change_in_the_step_from_the_first_to_the_second_mV": {"r²SCAN+rVV10": -92.9, "rev-vdW-DF2": -118.9, "optB86b-vdW": -118.7, "LDA": -141.0, "HSE06-D3(BJ)": -90.5}, "half_the_change_in_polarisation_pC_per_m": {"r²SCAN+rVV10": 0.411, "rev-vdW-DF2": 0.527, "optB86b-vdW": 0.525, "LDA": 0.624, "HSE06-D3(BJ)": 0.401}, "methods_agree_on_that_change's_sign": "yes", "barrier_from_the_lower_hollow_meV_per_cell": {"r²SCAN+rVV10": 29.53, "LDA": 43.9}, "barrier_from_the_lower_hollow_meV_per_A2": {"r²SCAN+rVV10": 1.786, "LDA": 2.729}, "largest_shear_stress_out_of_the_lower_hollow_MPa": {"r²SCAN+rVV10": 361.0, "LDA": 568.0}}, "lone_wall_between_opposite_domains": {"model": "These are worked out from each method's sliding curve and the layer's stiffness, by the continuum Frenkel–Kontorova model of two flat sheets that share the strain, and not from a cell with a wall in it. A shear wall runs along the slip, and a tensile one across it. The width is the slip over its steepest gradient.", "layer's_C11_and_C12_N_per_m": {"r²SCAN+rVV10": [61.5, 16.1], "rev-vdW-DF2": [55.7, 14.8], "optB86b-vdW": [56.1, 15.2], "LDA": [58.0, 15.7]}, "shear_wall's_energy_eV_per_nm": {"r²SCAN+rVV10": 0.849, "optB86b-vdW": 0.897, "LDA": 1.009}, "shear_wall's_width_nm": {"r²SCAN+rVV10": 3.55, "optB86b-vdW": 3.05, "LDA": 2.74}, "tensile_wall's_energy_eV_per_nm": {"r²SCAN+rVV10": 1.398, "optB86b-vdW": 1.485, "LDA": 1.671}, "tensile_wall's_width_nm": {"r²SCAN+rVV10": 5.85, "optB86b-vdW": 5.05, "LDA": 4.53}}, "r²SCAN+rVV10_along_the_long_diagonal": {"shift_from_the_eclipsed_stacking_A": [0.0, 1.261, 2.523, 3.154, 3.784], "energy_meV_per_cell": [132.11, 87.74, 0.0, 17.02, 29.53], "spacing_A": [4.031, 3.651, 3.094, 3.184, 3.265], "potential's_step_mV": [0.0, 6.4, 46.4, 29.3, 0.0]}, "r²SCAN+rVV10_structure_in_the_first_hollow": {"cell_A": [[3.7842, -2.1848, 0.0], [3.7842, 2.1848, 0.0], [0.0, 0.0, 33.0]], "fractional_positions": {"Te": "0.0000 0.0000 0.2238; 0.6667 0.6667 0.3384; 0.3333 0.3333 0.4531; 0.6667 0.6667 0.5468; 0.0000 0.0000 0.6616; 0.3333 0.3333 0.7763", "Bi": "0.3333 0.3333 0.2759; 0.0000 0.0000 0.4007; 0.3333 0.3333 0.5993; 0.6667 0.6667 0.7241"}}, "run_times": ["r²SCAN+rVV10 relaxation in VASP, 3 runs (5 atoms): 98 to 288 s each on 8 vCPUs (AMD EPYC, Intel Xeon).", "r²SCAN+rVV10 relaxation in VASP, 8 runs (5 to 10 atoms): 177 to 1,681 s each on 16 vCPUs (AMD EPYC).", "r²SCAN+rVV10 single point and bands in VASP (10 atoms): 407 s on 32 vCPUs (AMD EPYC).", "r²SCAN+rVV10 single points in VASP (10 atoms): 831 s on 16 vCPUs (AMD EPYC).", "rev-vdW-DF2 relaxation in VASP, 6 runs (5 to 10 atoms): 75 to 750 s each on 8 vCPUs (AMD EPYC, Intel Xeon).", "rev-vdW-DF2 relaxation in VASP, 3 runs (10 atoms): 656 to 773 s each on 16 vCPUs (AMD EPYC, Intel Xeon).", "rev-vdW-DF2 single point and bands in VASP (10 atoms): 206 s on 16 vCPUs (Intel Xeon).", "rev-vdW-DF2 single point and bands with spin–orbit coupling in VASP (10 atoms): 667 s on 32 vCPUs (AMD EPYC).", "rev-vdW-DF2 single points in VASP (10 atoms): 724 s on 8 vCPUs (AMD EPYC).", "optB86b-vdW relaxation in VASP, 6 runs (5 to 10 atoms): 87 to 656 s each on 8 vCPUs (AMD EPYC, Intel Xeon).", "optB86b-vdW relaxation in VASP, 3 runs (10 atoms): 944 to 1,012 s each on 16 vCPUs (AMD EPYC).", "optB86b-vdW single point and bands in VASP (10 atoms): 169 s on 16 vCPUs (AMD EPYC).", "optB86b-vdW single points in VASP (10 atoms): 618 s on 8 vCPUs (AMD EPYC).", "LDA relaxation in VASP, 6 runs (5 to 10 atoms): 66 to 415 s each on 8 vCPUs (AMD EPYC, Intel Xeon).", "LDA relaxation in VASP, 3 runs (10 atoms): 405 to 734 s each on 16 vCPUs (AMD EPYC).", "LDA single point and bands in VASP (10 atoms): 156 s on 16 vCPUs (Intel Xeon).", "LDA single points in VASP (10 atoms): 559 s on 8 vCPUs (AMD EPYC).", "HSE06-D3(BJ) single point in VASP, 3 runs (10 atoms): 930 to 2,222 s each on 32 vCPUs (AMD EPYC).", "r²SCAN+rVV10 single points with spin in VASP (10 atoms): 783 s on 16 vCPUs (AMD EPYC).", "r²SCAN+rVV10 single points of the layers, together and alone, in VASP (10 atoms): 430 s on 16 vCPUs (Intel Xeon)."]}